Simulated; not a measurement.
{"formula": "ScFe5", "space_group": "F-43m", "property": "orbital make-up of the electronic states", "method": {"name": "r²SCAN, with Löwdin's projections of the states", "program": "our DFT code", "known_error": "In our tests on 61 crystals, our DFT code and VASP agreed within 0.05 eV on a centre and 1 point on a share nine times in ten, but another choice of orbitals often changes a share by 10 to 60% of itself, and typically moves a centre by 0.1 eV, or by 0.3 for an early metal's d and 0.7 for a metal's p."}, "notes": ["Our DFT code projects the states on free atoms' orbitals, made orthogonal by Löwdin's method, and our own script averages over energy, so counts and shares are approximate.", "A shell's centre is the mean energy of the middle 80% of its filled states, over all its element's atoms, and its marks are the means around their 10% and 90% points. Its count includes its share of the bonds, so a formally empty shell has one too.", "Energies are from the Fermi level, and states are counted down to −12 eV, or −17 for Sc 3d. A shell may have gaps between its marks, so its centre is a mean and needn't be a level. Weight in a distant band can pull a mark far out, and the centre too.", "Densities of states are of both spins, and are converged to about 5%, except beside narrow peaks and in dips. Those at the Fermi level are averaged over about 0.1 eV, so beside a steep edge they take in its tail.", "The rest of the states lies in shells that aren't named, such as most elements' outer s, or in no orbital, as between the atoms. Most metals' empty p shells aren't projected on, so their neighbours' counts and shares take in part of that weight.", "The d shell of Sc is wide enough to take in part of the neighbours' states, so its weight in the filled states and at the Fermi level can be too high.", "The remaining notes are on the crystal's structure and ground state.", "r²SCAN puts the magnetic metals Cr, Fe and Co too low in energy beside many of their compounds, so one that has been made can seem unstable, most of all where that element is among its competing phases.", "r²SCAN can give a metal moments that are too large, or that the real one lacks, and can choose the wrong order."], "caution": "The crystal's structure or ground state is in some doubt; see the notes after the results.", "values": {"filled_shells": {"Sc 3d": {"electrons_per_atom": 2.0, "centre_eV": -1.61, "lower_mark_eV": -4.1, "upper_mark_eV": -0.3}, "Fe 3d": {"electrons_per_atom": 6.8, "centre_eV": -2.1, "lower_mark_eV": -3.9, "upper_mark_eV": -0.5}}, "states_at_the_fermi_level_per_eV_per_atom": 0.55, "mean_states_per_eV_per_atom_in_ranges_from_the_fermi_level": {"−1.5 to 0 eV": 1.69, "−0.3 to 0 eV": 1.12, "0 to 0.3 eV": 0.27, "0 to 1.5 eV": 0.55}, "shares_at_the_fermi_level_percent": {"Fe 3d": 69, "Sc 3d": 12, "the rest": 19}, "states_at_the_fermi_level_per_eV_per_atom_of_its_element": {"Sc 3d": 0.4, "Fe 3d": 0.46}}, "structure": {"cell": {"a": 6.834}, "sites": [["Sc", "4a", 0, 0, 0], ["Fe", "4c", 0.25, 0.25, 0.25], ["Fe", "16e", 0.6248, 0.6248, 0.6248]], "relaxed_in": "r²SCAN", "starting_structure": "a calculated one from the Alexandria database"}, "ground_state": {"method": "r²SCAN", "program": "our DFT code", "energy_above_hull_meV_per_atom": 42, "magnetic_order": "ferrimagnetic"}, "notes_on_the_results": {"notes": ["Within 1.5 eV of the Fermi level the density of states, per eV and atom and averaged over about 0.1 eV, is highest (2.33) at −0.55 eV. It stays above half of that from −2.08 to −0.18 eV, which reaches beyond those 1.5 eV. Within 1.5 eV of the Fermi level it is lowest (0.16) at +0.25 eV.", "The remaining notes are on the crystal's structure and ground state.", "Learned potentials relaxed some other structures of this formula and put them higher, and DFT didn't calculate them, so one may still be lower."]}, "run_times": {"this_property": ["Our DFT code, r²SCAN single point with density of states (6 atoms, 9×9×9 k-mesh, 17×17×17 k-mesh for the density of states, spin-polarised): 81 s on 4 vCPUs (AMD EPYC)."]}}